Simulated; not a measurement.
{"formula": "MgMn2Si4O12", "space_group": "C2", "property": "magnetic ordering temperature, exchange couplings and magnons", "method": {"name": "r²SCAN+U (U = 1.7 eV on Mn) fit to collinear orders' energies, with a classical Monte Carlo", "program": "The DFT code and UppASD 6.0.2", "known_error": "On oxides and fluorides with a U it was mostly too low, and came within a quarter of the measured ordering temperature for 7 of 9 in our first test but only 1 of 11 in a second, where it gave 0.1 to 2 times the measured one, and it was far too high for a ferromagnetic iodide."}, "notes": ["The couplings are from the energies of collinear orders, with the relaxed crystal held. 15 runs were made, in cells of up to 38 atoms. The k-meshes have 24 to 48 points.", "The Curie–Weiss temperature is much rougher than an ordering temperature, and can have the wrong sign where couplings compete.", "A coupling's neighbours are the number of such pairs that an atom of its first site has, on average.", "With the same couplings, quantum spins S would have mean-field and Curie–Weiss temperatures (S + 1)/S times as large as these classical ones.", "With a U the couplings and magnons may still be too strong. Classical spins order too low, which can hide that in the temperature.", "An element's sites are numbered as they come in the structure.", "The remaining notes are on the crystal's structure and ground state.", "In our tests on oxides, the gap in r²SCAN with a U missed measured ones by 0.5 eV on average, and was about as often too wide as too narrow.", "r²SCAN+U can choose the wrong magnetic order, or give one to a crystal that really has none."], "caution": "The crystal's structure or ground state is in some doubt; see the notes after the results.", "values": {"curie_temperature_K": 12, "mean_field_temperature_K": 20, "curie_weiss_temperature_K": 2.6, "model_keeps_the_order": true, "magnon_bandwidth_meV": 5.0, "mean_spins_with_what_they_induce_μB": {"Mn1": 4.0, "Mn2": 4.0}, "chief_couplings": [{"pair": "Mn1–Mn2", "distance_Å": 3.11, "neighbours": 2, "spins": "opposed", "J_meV": -1.28}, {"pair": "Mn1–Mn2", "distance_Å": 5.4, "neighbours": 2, "spins": "opposed", "J_meV": 0.26}, {"pair": "Mn2–Mn2", "distance_Å": 5.39, "neighbours": 2, "spins": "parallel", "J_meV": -0.12}, {"pair": "Mn2–Mn2", "distance_Å": 6.37, "neighbours": 4, "spins": "parallel", "J_meV": 0.41}, {"pair": "Mn1–Mn1", "distance_Å": 6.37, "neighbours": 4, "spins": "parallel", "J_meV": 1.0}]}, "structure": {"cell": {"a": 9.511, "b": 8.487, "c": 5.39, "beta": 108.12}, "sites": [["Mg", "2a", 0, -0.0006, 0], ["Mn", "2a", 0, 0.3727, 0], ["Mn", "2b", 0, 0.1908, 0.5], ["Si", "4c", 0.1986, 0.6876, 0.9718], ["Si", "4c", 0.2007, 0.8644, 0.4788], ["O", "4c", 0.1197, 0.1887, 0.9275], ["O", "4c", 0.1215, 0.0347, 0.4082], ["O", "4c", 0.1213, 0.3521, 0.4207], ["O", "4c", 0.1379, 0.7788, 0.6935], ["O", "4c", 0.1392, 0.7923, 0.1771], ["O", "4c", 0.1436, 0.5108, 0.9632]], "relaxed_in": "r²SCAN+U (U = 1.7 eV on Mn)", "starting_structure": "a calculated one from the Materials Project"}, "ground_state": {"method": "r²SCAN+U", "program": "dft", "energy_above_hull_meV_per_atom": 59, "magnetic_order": "ferrimagnetic"}, "notes_on_the_results": {"notes": ["They are fitted to E = −Σ J e·e over pairs of unit vectors, so a positive J favours parallel spins. There are 7 couplings, out to 6.7 Å, which take in those of longer bonds. Of the couplings, 2 are too small to tell from none, and taken as none. The fit misses the energies by 0.02 meV per spin, where those energies span 5.4 meV per spin.", "All of one atom's couplings add up to: Mn1 +6.02, Mn2 +3.43 meV. In such a sum each counts as positive where it favours this order. In the model, parallel spins lie 2.0 meV per spin above this order, with the structure held.", "In the model this order is stable against every small turn, so no spiral, canting or other order lies lower.", "The magnons are from linear spin-wave theory without anisotropy, and long waves travel at 0.83 km/s in the fastest direction and 0.31 in the slowest.", "The remaining notes are on the crystal's structure and ground state.", "Learned potentials relaxed some other structures of this formula and put them higher, and DFT didn't calculate them, so one may still be lower.", "In rougher runs, whose k-points may differ, another magnetic order lies only 2.3 meV per Mn above the one that is given, and has a gap in r²SCAN+U that is about 0.5 eV wider."]}, "run_times": {"this_property": ["r²SCAN+U single point, 2 runs (19 atoms, 48 k-points, spin-polarised): 23 s each on 4 vCPUs (AMD EPYC).", "r²SCAN+U single point, 13 runs (38 atoms, spin-polarised): from 13 s (24 k-points) to 31 s (36 k-points) on 16 vCPUs (AMD EPYC), summing to 4.6 min.", "UppASD, classical Heisenberg Monte Carlo temperature scan with the model's ground state and spin waves (2 spins and 9 couplings per cell, supercells of some thousands of spins): 15 s on 16 vCPUs (Intel Xeon).", "Together these used 81 vCPU-minutes."]}}